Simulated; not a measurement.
{"film": "amorphous Ga–Zn oxide (Ga:Zn = 1:2)", "defect": "one H in an oxygen vacancy", "method": "Plane-wave PAW DFT in VASP 6.6.1, with the potentials In_d, Ga_d_GW, Zn, O and H, at 450 eV, in a periodic amorphous cell of about 72 metal atoms, made self-consistent at the one k-point (¼, ¼, ¼). Each run begins with a rough one in PBEsol, which in a charged cell gives a BRMIX warning, as it starts from neutral atoms. Every run is a single point at a structure that r²SCAN relaxed in our DFT code, in a cell that a learned potential had quenched. A defect's structure is a minimum from a search about one site. It needn't be the lowest there, nor its charge the stable one. The cell has one defect for about 100 O, and a uniform background cancels any charge. Its O are matched to the perfect film's by the least movement, which also names any vacant site, and a distance from the defect is from the nearest of that site and its H. r²SCAN and LAK are meta-GGAs, and HSE06 is a screened hybrid. A shift is a core electron's binding energy, as XPS sees it, less its element's mean in the perfect cell. An initial-state shift has no hole, and is that of the depth of r²SCAN's 1s level, for the metals too. A shift with the hole comes from the cost in total energy of taking an electron from one atom's O 1s, In 3d, Ga 2p or Zn 2p shell and out of the cell, while the valence electrons relax, without spin, and the atoms and the other core electrons are held. That cost less the 1s level's depth is set against its mean over eight O, or two atoms of that metal, drawn at random from the perfect cell, and the difference is added to the initial-state shift. A defect's cell is aligned with the perfect one on the levels of the half of the atoms that lie furthest from the defect. The atoms described are any hydroxyl's O, the nearest metal to any H on metal and, where electrons are trapped, the nearby metal or pair of metals whose spheres gain most s electrons in r²SCAN. Beside an H, those must also match the metals that hold the electrons in our DFT code. If that leaves no O or no metal, the most changed one is added, which is that within 4 Å whose 1s level the defect moves most, up or down. In, Ga and Zn count as bonded to O within 2.65, 2.35 and 2.5 Å, and to H within 2.45, 2.2 and 2.25, and H to O within 1.3.", "film's_making": "The film is modelled by 7 cubic, periodic and stoichiometric cells of 156 atoms, with no surface and no hydrogen of their own. A learned potential cooled each from a melt, at 30 K/ps from 1,900 to 700 K, at no pressure. Most compositions were cooled more slowly, but those like this one then tend to crystallise. 1 more of this film's cells was dropped for beginning to crystallise. r²SCAN relaxed the cells to zero pressure, though a cube keeps a shear stress of about 1 GPa, and aged them: it put a vacancy (neutral, and +2) or a proton at each O, or a hydride beside each metal atom, relaxed, undid that and relaxed again, and kept any form that was over 0.04 eV lower with no O–O or metal–metal bond. A wider search can still find lower ones. A sputtered or ALD film isn't made so, and its structure may differ.", "known_errors": "An initial-state shift can have the wrong sign beside a defect: in our first 450 or so defects, r²SCAN's hole added 0.4 to 1.0 eV at a hydroxyl, and took 0.3 to 1.0 eV from a metal with trapped electrons, 0.2 ± 0.1 from a hydride's metal and 0.1 ± 0.2 from an O beside a vacancy. Beside a charged defect that was alone, with no free carriers, the shifts would be roughly 0.2 eV higher for each positive charge and lower for each negative one, which can be 100% of them, and that isn't added. The few drawn atoms leave the zero of the shifts with a hole unsure by about 0.04 eV, or 8% of a shift of 0.5 eV. In five defects' cells, a cutoff of 600 eV or four k-points moved r²SCAN's shifts by at most 0.01 eV, or 2% of their mean size. Between gases, such shifts were within about 5% of those of PySCF with all electrons, though each metal had only two or three gases. No larger cell was tried, and no second code has repeated a film.", "lab_check": "Against hydroxyls' measured O 1s shifts in eight crystalline hydroxides and oxyhydroxides, r²SCAN's were 14% (0.16 eV) off on average, mostly too small, which passes our bar of 25%. LAK's and HSE06's were 12% off. In amorphous InGaZnO₄, ZnGa₂O₄ and ZnAl₂O₄, seven separations of O 1s from a metal's line, less the same in that metal's own oxide, were 92% (0.23 eV) off in r²SCAN, which misses that bar, though the sources themselves scatter by 0.1 to 0.3 eV. The shifts of metal–metal bonds in GaSe and InSe had the right sign and were 33% too small, but are too few for a test. No shift at a vacancy or a hydride was checked.", "series": "XPS shifts: single H atoms in oxygen vacancies in amorphous Ga–Zn oxide (Ga:Zn = 1:2)", "cell": {"name": "cell 6, site 73", "atoms_with_no_defect": "Ga24 Zn48 O84", "side_Å": 12.54, "film's_density_g/cm³": 5.14}, "charge": "−1", "hydrogen_is": "H on metal", "metals_about_the_vacant_site_in_the_perfect_film": "GaZn2", "atoms_within_4_Å_of_the_defect_or_described_below,_by_their_numbers_in_this_cell,_xyz_in_Å": "the vacant site: -1.19 -0.81 1.29; H 155: 0.00 0.00 0.00; Zn 46: 0.16 -1.01 1.35; Ga 17: -2.07 -1.54 2.40; Zn 50: -1.45 0.64 -0.48; O 99: -0.64 1.86 -1.74; O 105: -3.60 -1.97 1.37; O 138: -2.92 -0.10 3.42; O 148: 1.69 0.20 2.38; O 77: 1.83 -2.16 0.93; O 95: -2.58 -0.55 -1.53; O 76: -2.62 1.85 0.63; Ga 8: 1.09 1.70 -2.40; Zn 44: -3.74 -1.63 -0.48; O 150: 1.87 0.07 -2.63; O 147: -2.12 -2.95 3.58; Zn 66: -3.13 1.58 2.54; Zn 53: -1.21 0.59 4.34; Zn 47: -1.13 2.90 1.33; Zn 31: 3.10 -0.74 1.37; O 137: 0.71 3.02 1.64; O 143: -1.36 2.24 3.32; O 72: 2.32 2.57 -1.27; Ga 2: 1.92 2.06 2.63; O 129: 1.32 -2.95 -2.14; Zn 41: 1.67 -1.02 3.95; Zn 70: 2.63 -2.89 -0.73; Zn 24: 1.19 -1.55 -3.49", "about_this_form": ["A wider search in r²SCAN has since found a lower form at this site and charge.", "Its H is bonded as at charge +1, and metals nearby trap the two further electrons. Except in Ga-rich films with no In, such forms nearly always lie over their site's form at +1 in HSE06, even with the Fermi level at the conduction edge."], "atoms": [{"line": "O 1s of atom 150", "is": "the most changed O within 4 Å", "neighbours_(and_how_many_O_each_metal_has)": "Ga at 1.82 Å (4 O), Zn at 1.93 Å (4 O), Zn at 1.95 Å (4 O)", "from_the_defect_Å": 3.23, "in_the_perfect_film": "Ga at 1.81 Å (4 O), Zn at 1.92 Å (4 O), Zn at 1.92 Å (4 O)", "moved_from_there_Å": 0.2, "initial-state_shift_in_r²SCAN_eV": -0.21, "of_which_the_change_from_the_perfect_film_eV": 0.27, "shift_with_the_hole_eV": {"r²SCAN": -0.16, "LAK": -0.16, "HSE06": -0.19}}, {"line": "Zn 2p of atom 50", "is": "the nearest metal to an H on metal", "neighbours": "O at 1.93, 1.95 and 2.02 Å; H at 1.66 Å; nearest metal Zn at 2.92 Å", "from_the_defect_Å": 1.66, "in_the_perfect_film": "O at 1.93, 1.94, 1.99 and 1.99 Å; nearest metal Zn at 2.80 Å", "moved_from_there_Å": 0.47, "initial-state_shift_in_r²SCAN_eV": 0.22, "of_which_the_change_from_the_perfect_film_eV": 0.57, "shift_with_the_hole_eV": {"r²SCAN": -0.13, "LAK": -0.19, "HSE06": -0.16}}, {"line": "Ga 2p of atom 17", "is": "a metal with a share of the trapped electrons", "neighbours": "O at 1.84, 1.89 and 1.96 Å; nearest metal Zn at 2.52 Å", "from_the_defect_Å": 1.59, "in_the_perfect_film": "O at 1.80, 1.82, 1.83 and 1.88 Å; nearest metal Zn at 3.10 Å", "moved_from_there_Å": 0.42, "s_electrons_gained_in_r²SCAN": 0.1, "initial-state_shift_in_r²SCAN_eV": -0.59, "of_which_the_change_from_the_perfect_film_eV": 0.17, "shift_with_the_hole_eV": {"r²SCAN": -1.0, "LAK": -1.01, "HSE06": -1.07}}, {"line": "Zn 2p of atom 46", "is": "a metal with a share of the trapped electrons", "neighbours": "O at 2.08 and 2.21 Å; H at 1.69 Å; nearest metal Ga at 2.52 Å", "from_the_defect_Å": 1.36, "in_the_perfect_film": "O at 1.92, 1.99, 2.01 and 2.11 Å; nearest metal Zn at 2.75 Å", "moved_from_there_Å": 0.78, "s_electrons_gained_in_r²SCAN": 0.1, "initial-state_shift_in_r²SCAN_eV": 1.0, "of_which_the_change_from_the_perfect_film_eV": 1.11, "shift_with_the_hole_eV": {"r²SCAN": 0.26, "LAK": 0.21, "HSE06": 0.2}}], "other_atoms_within_4_Å": {"columns": "the atom (and its neighbours), its distance from the defect in Å, its initial-state shift in r²SCAN, and the change in that from the perfect film, in eV", "rows": ["O 99 (Ga2Zn, was GaZn2) 2.63 -0.42 0.07", "O 105 (GaZn2) 2.67 -0.25 -0.04", "O 138 (GaZn3) 2.83 -0.14 -0.14", "O 148 (GaZn3) 2.93 0.20 -0.09", "O 77 (Zn4) 2.98 -0.08 -0.05", "O 95 (GaZn2) 3.05 0.03 -0.07", "O 76 (Zn4) 3.09 0.26 0.02", "Ga 8 (4 O) 3.14 0.10 0.40", "Zn 44 (4 O) 3.21 -0.20 0.02", "O 147 (GaZn2) 3.27 -0.87 -0.27", "Zn 66 (4 O) 3.32 -0.10 0.05", "Zn 53 (4 O) 3.35 0.37 0.02", "Zn 47 (4 O) 3.39 0.49 0.03", "Zn 31 (4 O) 3.47 0.15 -0.17", "O 137 (GaZn2) 3.51 -0.46 -0.01", "O 143 (Zn4) 3.67 -0.43 0.00", "O 72 (Ga2Zn2) 3.69 0.21 -0.01", "Ga 2 (4 O) 3.85 -0.51 0.04", "O 129 (GaZn2) 3.87 -0.42 -0.04", "Zn 41 (4 O) 3.91 -0.15 0.01", "Zn 70 (4 O) 3.97 -0.35 0.16", "Zn 24 (4 O) 4.00 -0.23 0.09"]}, "initial-state_shifts_in_r²SCAN_of_the_cell's_83_O": {"mean_change_from_the_perfect_film_of_the_13_within_4_Å_eV": -0.03, "greatest_eV": {"here": 0.83, "at_the_same_sites_in_the_perfect_film": 0.89}, "number_over_+0.8_eV": {"here": 1, "at_the_same_sites_in_the_perfect_film": 1}}, "rough_addition_to_the_shifts_beside_the_defect_if_it_were_alone,_with_no_background_or_free_carriers,_as_a_point_charge_in_the_film's_calculated_static_permittivity_eV": -0.25, "mean_seconds_for_one_hole_on_16_vCPUs,_with_the_last_two_starting_from_r²SCAN's_orbitals": {"the start in PBEsol": 280, "r²SCAN": 327, "LAK": 326, "HSE06": 2727}, "run_times": ["r²SCAN ground state, with core levels and field gradients, in VASP, 2 runs (156 atoms): 522 to 850 s each on 16 vCPUs (AMD EPYC, Intel Xeon).", "single points with a core hole in r²SCAN, then LAK, then HSE06, in VASP, 4 runs (156 atoms): 2,848 to 4,166 s each on 16 vCPUs (AMD EPYC, Intel Xeon).", "LAK ground state, with core levels and field gradients, in VASP (156 atoms): 497 s on 16 vCPUs (Intel Xeon).", "HSE06 ground state, with core levels and field gradients, in VASP (156 atoms): 2,872 s on 16 vCPUs (AMD EPYC)."]}